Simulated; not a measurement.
{"formula": "KLiAgBr3", "space_group": "P2_1/m", "property": "refractive index and optical absorption", "method": {"name": "r²SCAN+rVV10 by independent particles, moved to HSE06's gap, without excitons, local fields, phonons or spin–orbit coupling", "program": "dft", "known_error": "In our tests on 54 crystals with direct gaps over 1.2 eV, it missed the refractive index measured below the gap by 3% on average, while Abbe numbers were about a quarter too high, and absorption near the edge was often only half the measured."}, "notes": ["The onsets share the error of HSE06's gap. In our tests on 80 compounds of Cu or Ag, HSE06 missed the measured gap by 0.35 eV on average, and was usually too narrow.", "The remaining notes are on the crystal's structure and ground state.", "r²SCAN+rVV10 puts Cu's and Ag's filled d levels too high, so such a compound's gap is typically 1 to 2 eV too narrow, and can close."], "values": {"refractive_index_at_long_wavelengths": 1.81, "electronic_permittivity": 3.28, "refractive_index_at_589_nm": 1.85, "refractive_index_at_589_nm_by_polarisation": {"at 38° from a": 1.83, "at 20° from c": 1.85, "along b": 1.86}, "birefringence_at_long_wavelengths": 0.029, "birefringence_at_589_nm": 0.032, "abbe_number": 30, "onset_of_direct_absorption_at_1_per_μm_eV": 4.11, "onset_above_band_gap_eV": 0.21, "onset_of_direct_absorption_at_10_per_μm_eV": 5.12, "direct_absorption_at_589_nm_per_μm": 0, "efficiency_of_an_ideal_solar_cell_0.5_μm_thick_by_direct_absorption_percent": 0.0}, "structure": {"cell": {"a": 8.412, "b": 4.16, "c": 9.777, "beta": 108.26}, "sites": [["K", "2e", 0.1962, 0.25, 0.2368], ["Li", "2e", 0.1401, 0.25, 0.6257], ["Ag", "2e", 0.6257, 0.25, 0.0875], ["Br", "2e", 0.1253, 0.25, 0.8818], ["Br", "2e", 0.5188, 0.25, 0.7904], ["Br", "2e", 0.8083, 0.25, 0.4994]], "relaxed_in": "r²SCAN+rVV10", "starting_structure": "a calculated one from the Alexandria database"}, "ground_state": {"method": "r²SCAN+rVV10", "program": "dft", "energy_above_hull_meV_per_atom": 28, "magnetic_order": "none"}, "notes_on_the_results": {"notes": ["Every transition is moved up by 0.82 eV, which makes the least direct gap 3.90 eV, as in HSE06. That is also its band gap, to within 0.02 eV.", "The transition across r²SCAN+rVV10's least direct gap, at Γ, is weak: its Kane energy 2|p|²/m is 0.08 eV, as a mean over polarisations. The first transition at that point whose mean Kane energy is 1 eV or more lies 0.54 eV higher.", "Some polarisation reaches 1 per μm at 4.04 eV, and at 4.58 eV all of them do, a spread of 0.53 eV. The first polarisation lies at 43° from c and the last at 7° from a, 72° apart.", "Up to 11 eV, the mean ε₂, smoothed by 0.1 eV, has peaks of 4.7 at 7.7 eV and 5.0 at 8.3 eV."]}, "run_times": {"this_property": ["HSE06 single point with band energies (12 atoms, 18 k-points, bands at 8 k-points): 22 s on 16 vCPUs (Intel Xeon).", "r²SCAN+rVV10 single point with independent-particle optics (12 atoms, 48 k-points, 111 bands, k·p interpolation between the k-points): 55 s on 4 vCPUs (Intel Xeon).", "r²SCAN+rVV10 single point with independent-particle optics (12 atoms, 48 k-points, 1 k-point for the optics, 26 empty bands): 29 s on 4 vCPUs (Intel Xeon).", "Together these used 11 vCPU-minutes."]}}